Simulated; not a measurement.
{"property": "adsorption energy", "adsorbate": "HCHO", "adsorbate_name": "formaldehyde", "adsorbate_formula": "CH2O", "surface": "bare C54-TiSi₂(001)", "series": ["Adsorption of HCHO on bare silicides and aluminides, changing the compound"], "definition": "The energy of the slab with one adsorbate, less those of the relaxed clean slab and the free adsorbate, so that a negative one means binding. It has no zero-point, thermal or spin–orbit term.", "method": "Plane-wave PAW DFT, with a dipole correction and Gaussian smearing of 0.2 eV, extrapolated to none. r²SCAN+rVV10 relaxed the slabs at a cutoff of 570 eV with a shifted 2×2 mesh, and their energies are single points with a Γ-centred 3×3 mesh. rev-vdW-DF2, vdW-DF2, optB88-vdW and RPBE each relaxed the lowest structure and its references again, with no search of its own (so a looser form may be lower in it) and with the slab scaled to its own lattice, at 510 eV (570 for vdW-DF2 and optB88-vdW). The free adsorbate is in a box, at Γ with 0.01 eV of smearing. The DFT code's cutoffs are the middle of a smooth edge, and its single points have its search for lower electronic states. The slab's runs have no spin.", "slab": "The slab was cut from the bulk crystal, with 4 atomic layers. The lowest 2 are held at the bulk's places. Its cell has 32 Ti and 64 Si, and one adsorbate on one side, which is 0.64 per nm².", "search": "The learned potential PET-MAD with D3 and another learned potential proposed poses from 208 starts and 48 further moves. DFT took a few steps in 10 trials, and went on to relax 4. The search was for the whole molecule, and didn't look for its reactions, whose products may lie much lower. Starts were put in contact, so a barrier may lie between the gas and a structure here.", "known_errors": "This sort of face wasn't checked against measurements. On others r²SCAN+rVV10 mostly bound small adsorbates too strongly, with mean errors of 23% for atoms, radicals and CO on bare metals, 31% for other molecules there and 41% on bare conducting compounds. Against the RPA on its own structures, on Cu, Ru, Mo and TiN, r²SCAN+rVV10 bound molecules more strongly by 0.42 eV on average (44%, in 38 cases), and atoms and radicals by 0.45 eV (12%, in 17). rev-vdW-DF2 did so by 21% and 13%. In 70 random cases, two searches that were at least as thorough as this one differed by over 0.05 eV in five (by up to 1.2 eV, or about 50%), and in a sixth only one of them found a minimum with the molecule whole. So a lower structure is missed in a few per cent or more. In 25 cases, 1.3 to 2 times the area moved the energy by 0.02 eV on average (1%), and 0.19 at most. On ten metallic faces two more held layers moved CO's and O's energies by 0.06 eV on average (2%), and by 0.13 at most.", "notes": ["This four-layer slab takes a slight (2×1) distortion, which is calculated and not a measured one.", "The energies here count from a higher, metastable form."], "adsorption_energy_eV": {"r²SCAN+rVV10": -2.58, "rev-vdW-DF2": -2.36, "vdW-DF2": null, "optB88-vdW": -2.37, "RPBE": -1.67}, "why_null": {"vdW-DF2": "The slab doesn't keep its form in that functional, where atoms of the clean one moved by up to 1.4 Å."}, "agreement": "The 4 functionals agree on the sign. They span 0.91 eV, or 35% of r²SCAN+rVV10's value.", "log10_of_the_desorption_rate_per_s": {"about": "Only an estimate, which takes the binding energy for the barrier. Its prefactor of 1e15 per second is assumed, and could be off by two or three powers of ten. Each 0.1 eV of error in the energy is about another, and r²SCAN+rVV10 mostly binds too strongly, so the true rate is probably higher, and may lie outside the range. A reaction may come first.", "150 °C": {"r²SCAN+rVV10": -16, "range_over_the_functionals": [-16, -5]}, "300 °C": {"r²SCAN+rVV10": -8, "range_over_the_functionals": [-8, 0]}}, "in_r²SCAN+rVV10": {"geometry": {"about": "A bond here is a distance within 0.4 Å of the sum of two covalent radii, or 0.3 Å with H.", "binding": "Its O is bonded to 1 Si and 1 Ti of the surface; its C is bonded to 1 Si of the surface.", "bonds_to_the_surface": {"adsorbate O (which had bonds to 1 C) to surface Ti": {"ang": [2.24], "bond_index_ICOBI": [0.3]}, "adsorbate O (which had bonds to 1 C) to surface Si": {"ang": [1.8], "bond_index_ICOBI": [0.54]}, "adsorbate C (which had bonds to 2 H and 1 O) to surface Si": {"ang": [1.96], "bond_index_ICOBI": [0.73]}}, "height_of_its_lowest_O_over_the_outermost_Si_and_Ti_ang": 1.46, "its_most_changed_bonds_free_and_adsorbed_ang": {"C–O": [[1.198, 1.444]], "C–H": [[1.109, 1.094], [1.109, 1.117]]}, "angles_free_and_adsorbed_deg": {"at its bonded C": [[116.0, 122.0, 122.0], [105.1, 108.4, 109.0]]}, "largest_move_in_the_slab_but_for_H_ang": {"Si": 0.16}, "shortest_distance_to_its_periodic_images_ang": 10.94}, "parts_of_the_energy_eV": {"straining_the_slab": 0.16, "straining_the_adsorbate": 2.63, "joining_the_two_in_those_shapes": -5.37}, "rVV10's_term_within_the_whole_eV": -0.2, "bader_charges_e": {"net_on_the_adsorbate's_atoms": -1.55, "at_its_closest_bonds_before_and_after": {"surface Ti": [1.23, 1.32], "adsorbate O (which had bonds to 1 C)": [-1.14, -1.36], "adsorbate C (which had bonds to 2 H and 1 O)": [1.1, -0.17], "surface Si": [-0.66, 0.18]}}, "dipole_of_the_free_adsorbate_debye": 2.3, "work_function_clean_and_covered_eV": [3.84, 3.79], "d_band_centre_of_the_clean_site_from_the_fermi_level_eV": {"Ti": 0.96}, "vibrations": {"about": "Harmonic and unscaled. The slab is fixed but for atoms bonded to the adsorbate (unless 6.5 or more times as heavy as their partner), so some modes are partly the slab's. The zero-point change is with all of it fixed. The adsorbed list has only modes with over 12% of their kinetic energy on the adsorbate. Modes against the surface are rough, and those under 100 cm⁻¹ aren't listed.", "free_per_cm": [2906, 2856, 1813, 1530, 1265, 1194], "adsorbed_per_cm": [3043, 2759, 1435, 1215, 1164, 918, 678, 584, 541, 416, 339, 292, 239, 224, 213, 199, 190, 181, 125], "change_of_zero_point_energy_on_adsorption_eV": 0.08}, "other_relaxed_structures": [{"binding": "Its O is bonded to 1 Si and 1 Ti of the surface; its C is bonded to 1 Si of the surface.", "closest_bonds": ["adsorbate O (which had bonds to 1 C) to surface Ti, 2.19 Å", "adsorbate O (which had bonds to 1 C) to surface Si, 1.81 Å"], "energy_from_the_same_zero_eV": -2.54}, {"binding": "Its O is bonded to 1 Ti of the surface; its C is bonded to 1 Si of the surface.", "closest_bonds": ["adsorbate O (which had bonds to 1 C) to surface Ti, 1.84 Å", "adsorbate C (which had bonds to 2 H and 1 O) to surface Si, 1.95 Å"], "energy_from_the_same_zero_eV": -2.47}], "structure": {"about": "In Å, from the slab's nearest atom, with z along the outward normal.", "cell_ang": [[12.547, 0.0, 0.0], [-1.763, 12.492, 0.0], [0.0, 0.0, 23.0]], "adsorbate": ["C -0.44 2.02 1.69", "O -0.88 0.67 1.42", "H -1.00 2.41 2.55", "H 0.62 1.98 2.03"], "nearest_atoms_of_the_slab": ["Si 0.00 0.00 0.00", "Si -0.85 3.00 0.04", "Ti -2.63 0.64 0.02", "Ti 1.79 2.35 -0.06", "Si -1.71 -2.00 -0.03", "Si 2.53 -0.12 -0.04", "Si -3.39 3.14 -0.06", "Si 0.84 4.96 -0.02", "Ti -0.43 1.50 -2.08", "Ti 0.97 -2.42 -0.08"]}}, "as_the_other_functionals_relaxed_it": {"rev-vdW-DF2": {"lattice_longer_by_percent": 0.6, "bond_from_its_O_to_Ti_ang": 2.21}, "optB88-vdW": {"lattice_longer_by_percent": 1.0, "bond_from_its_O_to_Ti_ang": 2.21}, "RPBE": {"lattice_longer_by_percent": 1.3, "bond_from_its_O_to_Ti_ang": 2.23}}, "orbital_levels_from_the_vacuum_eV": {"about": "An empty level within 1.2 eV of the vacuum is left out.", "r²SCAN+rVV10": {"free_adsorbate": {"highest_filled": -6.51, "lowest_empty": -2.29}}}, "runs_below": "They are those on the slab with its adsorbate, and any that ran out of memory. The references' had like inputs, and are left out with their warnings. The first steps were stopped after six on purpose, which the DFT code can call a failure.", "run_times": ["relaxations with a learned potential, and not DFT (100 atoms): 17 s on one shared H100.", "search for poses with the learned potential PET-MAD-S 1.6.0 and D3 (100 atoms): 808 s on 16 vCPUs (AMD EPYC).", "r²SCAN+rVV10 first steps from several poses in the DFT code, 3 runs (100 atoms): 564 to 2,158 s each on 8 vCPUs (Intel Xeon).", "r²SCAN+rVV10 relaxation, 3 runs (100 atoms): 89 to 162 s each on 8 vCPUs (AMD EPYC).", "r²SCAN+rVV10 forces at displaced structures, for vibrations, in the DFT code (100 atoms): 4,205 s on 8 vCPUs (Intel Xeon).", "run in the DFT code that needed more memory, 2 runs: 457 to 504 s each on 8 vCPUs (AMD EPYC).", "r²SCAN+rVV10 single point (100 atoms): 1,036 s on 16 vCPUs (Intel Xeon).", "r²SCAN+rVV10 single point, 2 runs (100 atoms): 391 to 1,116 s each on 8 vCPUs (AMD EPYC, Intel Xeon).", "rev-vdW-DF2 relaxation (100 atoms): 493 s on 8 vCPUs (Intel Xeon).", "rev-vdW-DF2 single point (100 atoms): 221 s on 8 vCPUs (Intel Xeon).", "vdW-DF2 relaxation (100 atoms): 823 s on 8 vCPUs (Intel Xeon).", "vdW-DF2 single point (100 atoms): 254 s on 8 vCPUs (Intel Xeon).", "optB88-vdW relaxation (100 atoms): 466 s on 8 vCPUs (Intel Xeon).", "optB88-vdW single point (100 atoms): 132 s on 8 vCPUs (AMD EPYC).", "RPBE relaxation (100 atoms): 331 s on 8 vCPUs (AMD EPYC).", "RPBE single point (100 atoms): 198 s on 8 vCPUs (Intel Xeon)."]}